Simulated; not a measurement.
{"formula": "K2CrO4", "space_group": "Pnma", "property": "pair of antisites", "of": {"defect": "Cr and K on each other's sites", "ends_as": "another defect, in which an exchanged atom lies far from the site that it was given", "charge": 0}, "method": {"name": "r²SCAN supercell, relaxed in a fixed cell", "program": "dft", "known_error": "It wasn't checked against measurement; in seven tests a larger cell changed it by up to 0.34 eV, and may change it by more where the two atoms aren't neighbours or leave their sites."}, "notes": ["Two nearby atoms of unlike elements, from among Cr and K, were exchanged in a supercell of 112 atoms that repeats every 12.9 Å, and all atoms were relaxed in the fixed cell.", "Only the neutral defect was calculated, though in a crystal with a gap a charged one may cost less.", "An element's sites are numbered in the order in which the structure lists them.", "The remaining notes are on the crystal's structure and ground state.", "In a chromate or an alkali metal's vanadate, the gap in r²SCAN can be too wide, as four were by 15 to 23% in our tests."], "caution": "Some of these results are doubtful; see the notes after them.", "structure": {"cell": {"a": 7.632, "b": 5.857, "c": 10.349}, "sites": [["K", "4c", 0.0125, 0.25, 0.1978], ["K", "4c", 0.3363, 0.25, 0.9157], ["Cr", "4c", 0.2713, 0.25, 0.5782], ["O", "4c", 0.1996, 0.25, 0.4282], ["O", "4c", 0.4856, 0.25, 0.581], ["O", "8d", 0.1962, 0.0214, 0.6513]], "relaxed_in": "r²SCAN", "starting_structure": "a measured one from the Crystallography Open Database"}, "values": {"energy_to_exchange_two_nearby_atoms_eV": 6.0}, "ground_state": {"method": "r²SCAN", "program": "dft", "energy_above_hull_meV_per_atom": 0, "magnetic_order": "none"}, "notes_on_the_results": {"notes": ["The cheapest pair that stays exchanged is Cr–K2 (3.32 Å), whose exchange takes 6.00 eV.", "The exchanged K ends 1.9 Å and the exchanged Cr ends 1.5 Å from the site that it was given, so the energy is that of what the swap turns into, and not of a plain pair of antisites. The distances that shorten by 0.4 Å or more, to under 3.6 Å, are 1 K–K from 3.53 to 2.87 Å, 3 Cr–O from 3.16 to 1.65 Å, 1 K–K from 4.22 to 3.56 Å, 1 K–O from 3.21 to 2.61 Å, 3 Cr–K from 4.22 to 3.37 Å, 1 K–O from 4.15 to 2.65 Å and 14 more, which may include new bonds. Besides, 2 K, 1 Cr and 2 O move by 1.1 to 1.9 Å.", "The exchanged atoms' moments: Cr −0.6 μB, against +0.0 on its own site. Each is counted in a sphere whose size follows the atom's shortest bond, so part of a change can come from that. The crystal's gap in r²SCAN is 3.34 eV, and the swap leaves 2.0 electrons in it, about 0.7 eV above the valence band, and 2.0 electrons in it, about 1.3 eV above the valence band, and 1.0 electrons in it, about 2.4 eV above the valence band. Its empty levels lie down to about 0.1 eV under the conduction band, and further filled levels lie up to about 0.2 eV above the valence band.", "A learned potential (PET-OMat) finds the crystal itself ready to distort, which may be its own error, so DFT started from the undistorted crystal. Other minima weren't looked for, and one may be lower. Also relaxed: Cr–K1 (3.58 Å), 1.08 eV higher; Cr–K2 (3.53 Å), 1.99 eV higher; Cr–K1 (3.40 Å), 3.05 eV higher. Cr–K2 (3.48 Å) doesn't count, since on relaxing one of the two atoms goes back to its own site."]}, "run_times": {"this_property": ["The learned potential PET-OMat, relaxations of a supercell with an antisite pair (112 atoms, 5 defect positions): 2.9 min on 16 vCPUs (AMD EPYC).", "r²SCAN relaxation in a fixed cell, 10 runs (112 atoms, 4 k-points): from 17 min (11 steps) to 2.3 h (47 steps) on 16 vCPUs, summing to 12 h.", "r²SCAN single point, 7 runs (112 atoms, spin-polarised): from 4.9 min (4 k-points) to 34 min (16 k-points) on 16 vCPUs, summing to 76 min.", "r²SCAN single point, 2 runs (28 atoms): 21 s (16 k-points) and 41 s (64 k-points) on 4 vCPUs (Intel Xeon).", "r²SCAN single point (112 atoms, 4 k-points, spin-polarised): 34 min on 32 vCPUs (Intel Xeon).", "Together these used 227 vCPU-hours.", "Its runs, timed or not, include those on the perfect crystal."]}}